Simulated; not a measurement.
{"material": "amorphous Sc₀.₉Si₀.₁O₁.₅₅ on GaN", "family": "amorphous insulators on GaN and silicon carbide", "design": {"channel": "GaN", "host": "Sc", "guest": "Si", "share": 0.1, "nitrogen": 0}, "what": "one periodic stack of amorphous Sc₀.₉Si₀.₁O₁.₅₅ and GaN(0001), with two interfaces", "formula": "Ga120Sc40H18N120O77Si4", "method": "Quenched from the melt with the learned potential PET-MAD, and partly relaxed in r²SCAN with the channel's inner planes held. The barriers use this stack's line-up, HSE06 edges for the channel, and dielectric-dependent PBE0 edges for the vibrating glass. The channel is two mirrored halves, whose backs are capped with hydrogen and face each other across a gap.", "check_against_measurements": {"summary": "Barriers for holes were compared with 18 photoemission values from three groups, mostly of simple oxides on GaN. A change of insulator within one group's values was 0.63 eV off, against 1.03 eV for predicting no change, but among the metal oxides alone it was hardly better than predicting no change. Barriers for electrons failed the same check (1.6 eV off, no better than no change), and oxynitrides, the interface's own dipole and the other properties are unchecked.", "properties": {"barrier for holes": {"bar": "missed, with an error in a change of 0.63 eV, where 0.5 was allowed and predicting no change gives 1.03", "least_change_taken_as_resolved": "0.65 eV"}}, "failed": {"barrier for electrons": "an error in a change of 1.63 eV, against a bar of 0.50 and 1.60 for predicting no change"}}, "caveats": ["The hybrid's gaps of these glasses can miss those of real films by about 2 eV either way. Silica's is 9.9 eV against a measured 8.9 (Afanas'ev and Stesmans, 2000), and MgO's barriers on GaN are 2.3 eV for holes and 0.1 for electrons, against a measured 1.2 and 2.8 (Supardan and colleagues, 2019)."], "caution": "Some of these results are doubtful; see the notes after them.", "quench_ps": 13.8, "barriers_ev": {"electrons": 1.872, "holes": 1.139}, "r2scan_gap_at_one_k_point_ev": 2.305, "largest_force_left_ev_angstrom": 0.112, "structure_from_learned_potential": {"lattice_angstrom": [[9.567, 5.524, 0.0], [-9.567, 5.524, 0.0], [0.0, 0.0, 46.735]], "sites_fractional": [["Ga", 0.9994, 0.4993, 0.6008], ["Ga", 0.1674, 0.8343, 0.6001], ["Ga", 0.0033, 0.9999, 0.598], ["Ga", 0.1638, 0.332, 0.6008], ["Ga", 0.3322, 0.6664, 0.5981], ["Ga", 0.3325, 0.1678, 0.6019], ["Ga", 0.5028, 0.5015, 0.6014], ["Ga", 0.6639, 0.8327, 0.6005], ["Ga", 0.4993, 0.9997, 0.5993], ["Ga", 0.6667, 0.3355, 0.6001], ["Ga", 0.8344, 0.6705, 0.6013], ["Ga", 0.8337, 0.1724, 0.6001], ["N", 0.1651, 0.6657, 0.5864], ["N", 0.3327, 0.0005, 0.5865], ["N", 0.1682, 0.1691, 0.5866], ["N", 0.3338, 0.499, 0.587], ["N", 0.4998, 0.8333, 0.5861], ["N", 0.5, 0.3355, 0.5869], ["N", 0.6678, 0.6691, 0.5871], ["N", 0.8319, 0.0013, 0.5874], ["N", 0.6662, 0.1679, 0.5864], ["N", 0.8344, 0.5031, 0.5873], ["N", 0.0002, 0.8317, 0.5858], ["N", 0.0003, 0.3354, 0.5861], ["Ga", 0.1658, 0.6663, 0.5447], ["Ga", 0.333, 0.0002, 0.5449], ["Ga", 0.1678, 0.1675, 0.5449], ["Ga", 0.3336, 0.4992, 0.545], ["Ga", 0.5004, 0.8336, 0.5444], ["Ga", 0.4997, 0.3335, 0.5452], ["Ga", 0.6668, 0.6667, 0.5451], ["Ga", 0.8328, 0.0002, 0.5451], ["Ga", 0.6669, 0.1671, 0.5447], ["Ga", 0.8335, 0.5005, 0.5452], ["Ga", 0.9998, 0.8323, 0.5445], ["Ga", 0.0004, 0.3338, 0.5447], ["N", 0.0, 0.5, 0.5311], ["N", 0.1667, 0.8333, 0.5311], ["N", 0.0, 0.0, 0.5311], ["N", 0.1667, 0.3333, 0.5311], ["N", 0.3333, 0.6667, 0.5311], ["N", 0.3333, 0.1667, 0.5311], ["N", 0.5, 0.5, 0.5311], ["N", 0.6667, 0.8333, 0.5311], ["N", 0.5, 0.0, 0.5311], ["N", 0.6667, 0.3333, 0.5311], ["N", 0.8333, 0.6667, 0.5311], ["N", 0.8333, 0.1667, 0.5311], ["Ga", 0.0, 0.5, 0.4892], ["Ga", 0.1667, 0.8333, 0.4892], ["Ga", 0.0, 0.0, 0.4892], ["Ga", 0.1667, 0.3333, 0.4892], ["Ga", 0.3333, 0.6667, 0.4892], ["Ga", 0.3333, 0.1667, 0.4892], ["Ga", 0.5, 0.5, 0.4892], ["Ga", 0.6667, 0.8333, 0.4892], ["Ga", 0.5, 0.0, 0.4892], ["Ga", 0.6667, 0.3333, 0.4892], ["Ga", 0.8333, 0.6667, 0.4892], ["Ga", 0.8333, 0.1667, 0.4892], ["N", 0.1667, 0.6667, 0.4755], ["N", 0.3333, 1.0, 0.4755], ["N", 0.1667, 0.1667, 0.4755], ["N", 0.3333, 0.5, 0.4755], ["N", 0.5, 0.8333, 0.4755], ["N", 0.5, 0.3333, 0.4755], ["N", 0.6667, 0.6667, 0.4755], ["N", 0.8333, 1.0, 0.4755], ["N", 0.6667, 0.1667, 0.4755], ["N", 0.8333, 0.5, 0.4755], ["N", 0.0, 0.8333, 0.4755], ["N", 1.0, 0.3333, 0.4755], ["Ga", 0.1667, 0.6667, 0.4336], ["Ga", 0.3333, 1.0, 0.4336], ["Ga", 0.1667, 0.1667, 0.4336], ["Ga", 0.3333, 0.5, 0.4336], ["Ga", 0.5, 0.8333, 0.4336], ["Ga", 0.5, 0.3333, 0.4336], ["Ga", 0.6667, 0.6667, 0.4336], ["Ga", 0.8333, 1.0, 0.4336], ["Ga", 0.6667, 0.1667, 0.4336], ["Ga", 0.8333, 0.5, 0.4336], ["Ga", 0.0, 0.8333, 0.4336], ["Ga", 1.0, 0.3333, 0.4336], ["N", 0.0, 0.5, 0.4199], ["N", 0.1667, 0.8333, 0.4199], ["N", 0.0, 0.0, 0.4199], ["N", 0.1667, 0.3333, 0.4199], ["N", 0.3333, 0.6667, 0.4199], ["N", 0.3333, 0.1667, 0.4199], ["N", 0.5, 0.5, 0.4199], ["N", 0.6667, 0.8333, 0.4199], ["N", 0.5, 0.0, 0.4199], ["N", 0.6667, 0.3333, 0.4199], ["N", 0.8333, 0.6667, 0.4199], ["N", 0.8333, 0.1667, 0.4199], ["Ga", 0.0, 0.5, 0.3781], ["Ga", 0.1667, 0.8333, 0.3781], ["Ga", 0.0, 0.0, 0.3781], ["Ga", 0.1667, 0.3333, 0.3781], ["Ga", 0.3333, 0.6667, 0.3781], ["Ga", 0.3333, 0.1667, 0.3781], ["Ga", 0.5, 0.5, 0.3781], ["Ga", 0.6667, 0.8333, 0.3781], ["Ga", 0.5, 0.0, 0.3781], ["Ga", 0.6667, 0.3333, 0.3781], ["Ga", 0.8333, 0.6667, 0.3781], ["Ga", 0.8333, 0.1667, 0.3781], ["N", 0.1667, 0.6667, 0.3644], ["N", 0.3333, 1.0, 0.3644], ["N", 0.1667, 0.1667, 0.3644], ["N", 0.3333, 0.5, 0.3644], ["N", 0.5, 0.8333, 0.3644], ["N", 0.5, 0.3333, 0.3644], ["N", 0.6667, 0.6667, 0.3644], ["N", 0.8333, 1.0, 0.3644], ["N", 0.6667, 0.1667, 0.3644], ["N", 0.8333, 0.5, 0.3644], ["N", 0.0, 0.8333, 0.3644], ["N", 1.0, 0.3333, 0.3644], ["H", 0.3333, 1.0, 0.3425], ["H", 0.1667, 0.1667, 0.3425], ["H", 0.3333, 0.5, 0.3425], ["H", 0.5, 0.8333, 0.3425], ["H", 0.6667, 0.6667, 0.3425], ["H", 0.6667, 0.1667, 0.3425], ["H", 0.8333, 0.5, 0.3425], ["H", 0.0, 0.8333, 0.3425], ["H", 1.0, 0.3333, 0.3425], ["Ga", 0.0063, 0.5009, 0.9997], ["Ga", 0.1689, 0.8295, 0.0004], ["Ga", 0.0009, 0.9972, 0.9999], ["Ga", 0.1702, 0.3328, 0.0013], ["Ga", 0.3385, 0.6659, 0.9989], ["Ga", 0.3352, 0.1629, 0.0021], ["Ga", 0.5065, 0.4981, 0.9999], ["Ga", 0.6708, 0.8325, 0.9988], ["Ga", 0.5049, 0.9992, 0.9999], ["Ga", 0.6712, 0.3285, 0.0008], ["Ga", 0.8338, 0.6638, 0.9975], ["Ga", 0.8365, 0.1656, 0.0025], ["N", 0.1732, 0.666, 0.014], ["N", 0.3367, 0.9963, 0.0138], ["N", 0.1668, 0.1639, 0.0143], ["N", 0.3395, 0.4989, 0.0135], ["N", 0.5041, 0.832, 0.013], ["N", 0.5051, 0.3315, 0.0135], ["N", 0.6703, 0.665, 0.0131], ["N", 0.8351, 0.9975, 0.0138], ["N", 0.6698, 0.1651, 0.0152], ["N", 0.8365, 0.4992, 0.0125], ["N", 0.9992, 0.8291, 0.0131], ["N", 0.0035, 0.3338, 0.0141], ["Ga", 0.1681, 0.6669, 0.0554], ["Ga", 0.3338, 0.9989, 0.0556], ["Ga", 0.1661, 0.166, 0.0559], ["Ga", 0.3345, 0.5005, 0.0554], ["Ga", 0.5007, 0.833, 0.055], ["Ga", 0.501, 0.3336, 0.0556], ["Ga", 0.6677, 0.6667, 0.055], ["Ga", 0.8334, 0.9991, 0.0556], ["Ga", 0.6666, 0.1664, 0.0563], ["Ga", 0.8341, 0.5006, 0.055], ["Ga", 0.9993, 0.8324, 0.0551], ["Ga", 0.0007, 0.3341, 0.0558], ["N", 0.0, 0.5, 0.0693], ["N", 0.1667, 0.8333, 0.0693], ["N", 0.0, 0.0, 0.0693], ["N", 0.1667, 0.3333, 0.0693], ["N", 0.3333, 0.6667, 0.0693], ["N", 0.3333, 0.1667, 0.0693], ["N", 0.5, 0.5, 0.0693], ["N", 0.6667, 0.8333, 0.0693], ["N", 0.5, 0.0, 0.0693], ["N", 0.6667, 0.3333, 0.0693], ["N", 0.8333, 0.6667, 0.0693], ["N", 0.8333, 0.1667, 0.0693], ["Ga", 0.0, 0.5, 0.1111], ["Ga", 0.1667, 0.8333, 0.1111], ["Ga", 0.0, 0.0, 0.1111], ["Ga", 0.1667, 0.3333, 0.1111], ["Ga", 0.3333, 0.6667, 0.1111], ["Ga", 0.3333, 0.1667, 0.1111], ["Ga", 0.5, 0.5, 0.1111], ["Ga", 0.6667, 0.8333, 0.1111], ["Ga", 0.5, 0.0, 0.1111], ["Ga", 0.6667, 0.3333, 0.1111], ["Ga", 0.8333, 0.6667, 0.1111], ["Ga", 0.8333, 0.1667, 0.1111], ["N", 0.1667, 0.6667, 0.1248], ["N", 0.3333, 1.0, 0.1248], ["N", 0.1667, 0.1667, 0.1248], ["N", 0.3333, 0.5, 0.1248], ["N", 0.5, 0.8333, 0.1248], ["N", 0.5, 0.3333, 0.1248], ["N", 0.6667, 0.6667, 0.1248], ["N", 0.8333, 1.0, 0.1248], ["N", 0.6667, 0.1667, 0.1248], ["N", 0.8333, 0.5, 0.1248], ["N", 0.0, 0.8333, 0.1248], ["N", 1.0, 0.3333, 0.1248], ["Ga", 0.1667, 0.6667, 0.1667], ["Ga", 0.3333, 1.0, 0.1667], ["Ga", 0.1667, 0.1667, 0.1667], ["Ga", 0.3333, 0.5, 0.1667], ["Ga", 0.5, 0.8333, 0.1667], ["Ga", 0.5, 0.3333, 0.1667], ["Ga", 0.6667, 0.6667, 0.1667], ["Ga", 0.8333, 1.0, 0.1667], ["Ga", 0.6667, 0.1667, 0.1667], ["Ga", 0.8333, 0.5, 0.1667], ["Ga", 0.0, 0.8333, 0.1667], ["Ga", 1.0, 0.3333, 0.1667], ["N", 0.0, 0.5, 0.1804], ["N", 0.1667, 0.8333, 0.1804], ["N", 0.0, 0.0, 0.1804], ["N", 0.1667, 0.3333, 0.1804], ["N", 0.3333, 0.6667, 0.1804], ["N", 0.3333, 0.1667, 0.1804], ["N", 0.5, 0.5, 0.1804], ["N", 0.6667, 0.8333, 0.1804], ["N", 0.5, 0.0, 0.1804], ["N", 0.6667, 0.3333, 0.1804], ["N", 0.8333, 0.6667, 0.1804], ["N", 0.8333, 0.1667, 0.1804], ["Ga", 0.0, 0.5, 0.2223], ["Ga", 0.1667, 0.8333, 0.2223], ["Ga", 0.0, 0.0, 0.2223], ["Ga", 0.1667, 0.3333, 0.2223], ["Ga", 0.3333, 0.6667, 0.2223], ["Ga", 0.3333, 0.1667, 0.2223], ["Ga", 0.5, 0.5, 0.2223], ["Ga", 0.6667, 0.8333, 0.2223], ["Ga", 0.5, 0.0, 0.2223], ["Ga", 0.6667, 0.3333, 0.2223], ["Ga", 0.8333, 0.6667, 0.2223], ["Ga", 0.8333, 0.1667, 0.2223], ["N", 0.1667, 0.6667, 0.236], ["N", 0.3333, 1.0, 0.236], ["N", 0.1667, 0.1667, 0.236], ["N", 0.3333, 0.5, 0.236], ["N", 0.5, 0.8333, 0.236], ["N", 0.5, 0.3333, 0.236], ["N", 0.6667, 0.6667, 0.236], ["N", 0.8333, 1.0, 0.236], ["N", 0.6667, 0.1667, 0.236], ["N", 0.8333, 0.5, 0.236], ["N", 0.0, 0.8333, 0.236], ["N", 1.0, 0.3333, 0.236], ["H", 0.3333, 1.0, 0.2578], ["H", 0.1667, 0.1667, 0.2578], ["H", 0.3333, 0.5, 0.2578], ["H", 0.5, 0.8333, 0.2578], ["H", 0.6667, 0.6667, 0.2578], ["H", 0.6667, 0.1667, 0.2578], ["H", 0.8333, 0.5, 0.2578], ["H", 0.0, 0.8333, 0.2578], ["H", 1.0, 0.3333, 0.2578], ["Sc", 0.8134, 0.492, 0.664], ["O", 0.1825, 0.5068, 0.6856], ["O", 0.8995, 0.028, 0.9053], ["O", 0.2039, 0.8924, 0.7536], ["Sc", 0.4801, 0.831, 0.6624], ["O", 0.5173, 0.3823, 0.782], ["O", 0.5132, 0.1141, 0.697], ["O", 0.829, 0.168, 0.9623], ["O", 0.3189, 0.8152, 0.8531], ["O", 0.6665, 0.7159, 0.9062], ["Si", 0.9105, 0.6853, 0.8295], ["Sc", 0.331, 0.5034, 0.6589], ["O", 0.248, 0.071, 0.7972], ["O", 0.3401, 0.4853, 0.9165], ["Sc", 0.5162, 0.6564, 0.9381], ["O", 0.4963, 0.1383, 0.8642], ["Sc", 0.3555, 0.9556, 0.7218], ["O", 0.1617, 0.3485, 0.6402], ["Sc", 0.1547, 0.6632, 0.6635], ["O", 0.5465, 0.027, 0.9616], ["O", 0.3457, 0.1648, 0.6402], ["O", 0.0068, 0.2964, 0.7875], ["O", 0.0459, 0.1463, 0.8472], ["Sc", 0.7255, 0.8231, 0.8021], ["O", 0.458, 0.0017, 0.8034], ["Sc", 0.68, 0.4466, 0.932], ["O", 0.1145, 0.9392, 0.8564], ["O", 0.4305, 0.843, 0.7415], ["O", 0.4455, 0.5854, 0.8633], ["O", 0.6836, 0.3043, 0.9601], ["Sc", 0.7341, 0.5317, 0.7725], ["O", 0.5019, 0.1226, 0.7519], ["Sc", 0.9779, 0.4677, 0.8825], ["O", 0.2209, 0.668, 0.7994], ["Sc", 0.8003, 0.1204, 0.8841], ["Sc", 0.5715, 0.9915, 0.7665], ["O", 0.3335, 0.5286, 0.7513], ["O", 0.1061, 0.9778, 0.6974], ["O", 0.2916, 0.026, 0.9017], ["Sc", 0.6598, 0.6603, 0.6698], ["O", 0.7459, 0.1153, 0.7412], ["O", 0.9991, 0.665, 0.686], ["O", 0.281, 0.4639, 0.8083], ["Sc", 0.0925, 0.0642, 0.8829], ["O", 0.6531, 0.947, 0.8648], ["O", 0.8997, 0.686, 0.7485], ["Sc", 0.3403, 0.3221, 0.9397], ["O", 0.0253, 0.3433, 0.9114], ["O", 0.9365, 0.9633, 0.7894], ["O", 0.3315, 0.6723, 0.6387], ["Sc", 0.502, 0.1629, 0.6567], ["O", 0.9859, 0.6503, 0.8563], ["Sc", 0.0137, 0.8398, 0.6635], ["O", 0.3534, 0.6545, 0.9595], ["O", 0.6515, 0.6654, 0.7759], ["Sc", 0.1796, 0.9968, 0.9399], ["O", 0.9951, 0.4926, 0.6411], ["Sc", 0.849, 0.0084, 0.6537], ["Sc", 0.8911, 0.1099, 0.767], ["Sc", 0.0165, 0.8799, 0.7581], ["O", 0.809, 0.758, 0.8384], ["O", 0.1325, 0.6423, 0.9064], ["O", 0.8562, 0.3693, 0.6937], ["O", 0.8292, 0.6729, 0.6416], ["Sc", 0.177, 0.5134, 0.9357], ["O", 0.8149, 0.5486, 0.8107], ["Sc", 0.2943, 0.4137, 0.8764], ["O", 0.7211, 0.9957, 0.7909], ["O", 0.8456, 0.4977, 0.9104], ["O", 0.7723, 0.4073, 0.7472], ["O", 0.8248, 0.6481, 0.9566], ["Sc", 0.9983, 0.3307, 0.6676], ["O", 0.5073, 0.5255, 0.6408], ["Sc", 0.2385, 0.8535, 0.7941], ["O", 0.9938, 0.9795, 0.637], ["Sc", 0.0026, 0.6632, 0.9361], ["O", 0.5039, 0.9958, 0.6391], ["O", 0.5379, 0.7509, 0.8216], ["O", 0.6687, 0.3318, 0.6396], ["Si", 0.4075, 0.1769, 0.8863], ["O", 0.3238, 0.1622, 0.9632], ["Sc", 0.0356, 0.308, 0.8311], ["O", 0.9765, 0.1422, 0.687], ["Sc", 0.0035, 0.1842, 0.9373], ["O", 0.995, 0.9985, 0.9599], ["Sc", 0.1633, 0.4972, 0.7746], ["O", 0.3116, 0.2354, 0.8705], ["O", 0.0352, 0.5274, 0.961], ["Sc", 0.4437, 0.1796, 0.7871], ["O", 0.4935, 0.3014, 0.9112], ["Sc", 0.69, 0.2394, 0.7223], ["O", 0.1506, 0.815, 0.6393], ["O", 0.1707, 0.3382, 0.9614], ["Sc", 0.6359, 0.7493, 0.8639], ["Sc", 0.5028, 0.9796, 0.8453], ["O", 0.8534, 0.1807, 0.6397], ["O", 0.8805, 0.2864, 0.8573], ["Sc", 0.8398, 0.842, 0.9312], ["Sc", 0.3187, 0.6468, 0.7194], ["O", 0.0362, 0.802, 0.8072], ["O", 0.6588, 0.8421, 0.6416], ["O", 0.8457, 0.8741, 0.6868], ["O", 0.5197, 0.4901, 0.9588], ["O", 0.9682, 0.0213, 0.7372], ["Sc", 0.9426, 0.5556, 0.7246], ["O", 0.1589, 0.4712, 0.8578], ["O", 0.6798, 0.8124, 0.9596], ["O", 0.3196, 0.8046, 0.69], ["O", 0.0184, 0.8443, 0.9131], ["O", 0.694, 0.5282, 0.6894], ["Sc", 0.1629, 0.8126, 0.8775], ["Sc", 0.0816, 0.0118, 0.8201], ["Si", 0.9816, 0.0124, 0.703], ["O", 0.478, 0.6667, 0.6871], ["O", 0.7012, 0.1569, 0.9147], ["O", 0.1694, 0.1739, 0.9194], ["Sc", 0.3285, 0.638, 0.833], ["Sc", 0.4491, 0.5197, 0.7827], ["O", 0.1536, 0.8297, 0.9613], ["Si", 0.6844, 0.1584, 0.9485], ["O", 0.1203, 0.575, 0.7393]]}, "structure_after_r2scan": {"lattice_angstrom": [[9.567, 5.524, 0.0], [-9.567, 5.524, 0.0], [0.0, 0.0, 46.735]], "sites_fractional": [["Ga", 0.9971, 0.4986, 0.6011], ["Ga", 0.165, 0.8335, 0.6004], ["Ga", 0.0011, 0.9989, 0.5983], ["Ga", 0.1618, 0.3319, 0.601], ["Ga", 0.3297, 0.6659, 0.5986], ["Ga", 0.3306, 0.1671, 0.6016], ["Ga", 0.4999, 0.5009, 0.6015], ["Ga", 0.661, 0.8316, 0.6006], ["Ga", 0.4973, 0.9992, 0.5994], ["Ga", 0.6643, 0.3345, 0.6], ["Ga", 0.8317, 0.6695, 0.6015], ["Ga", 0.8321, 0.1721, 0.6], ["N", 0.163, 0.6651, 0.5867], ["N", 0.3307, 0.9995, 0.5865], ["N", 0.1657, 0.1684, 0.5867], ["N", 0.3316, 0.499, 0.5871], ["N", 0.4973, 0.8324, 0.5863], ["N", 0.4981, 0.3353, 0.5868], ["N", 0.6656, 0.6684, 0.5872], ["N", 0.8298, 0.0004, 0.5874], ["N", 0.6643, 0.1672, 0.5864], ["N", 0.8323, 0.5024, 0.5874], ["N", 0.9982, 0.831, 0.5859], ["N", 0.9985, 0.3352, 0.5862], ["Ga", 0.1657, 0.6663, 0.5449], ["Ga", 0.3327, 0.0001, 0.545], ["Ga", 0.1674, 0.1676, 0.545], ["Ga", 0.3333, 0.4994, 0.5452], ["Ga", 0.5, 0.8334, 0.5446], ["Ga", 0.4996, 0.3337, 0.5453], ["Ga", 0.6667, 0.6667, 0.5453], ["Ga", 0.8325, 0.0001, 0.5452], ["Ga", 0.6665, 0.167, 0.5448], ["Ga", 0.8335, 0.5007, 0.5454], ["Ga", 0.9996, 0.8323, 0.5446], ["Ga", 0.0003, 0.334, 0.5448], ["N", 0.0, 0.5, 0.5311], ["N", 0.1667, 0.8333, 0.5311], ["N", 0.0, 0.0, 0.5311], ["N", 0.1667, 0.3333, 0.5311], ["N", 0.3333, 0.6667, 0.5311], ["N", 0.3333, 0.1667, 0.5311], ["N", 0.5, 0.5, 0.5311], ["N", 0.6667, 0.8333, 0.5311], ["N", 0.5, 0.0, 0.5311], ["N", 0.6667, 0.3333, 0.5311], ["N", 0.8333, 0.6667, 0.5311], ["N", 0.8333, 0.1667, 0.5311], ["Ga", 0.0, 0.5, 0.4892], ["Ga", 0.1667, 0.8333, 0.4892], ["Ga", 0.0, 0.0, 0.4892], ["Ga", 0.1667, 0.3333, 0.4892], ["Ga", 0.3333, 0.6667, 0.4892], ["Ga", 0.3333, 0.1667, 0.4892], ["Ga", 0.5, 0.5, 0.4892], ["Ga", 0.6667, 0.8333, 0.4892], ["Ga", 0.5, 0.0, 0.4892], ["Ga", 0.6667, 0.3333, 0.4892], ["Ga", 0.8333, 0.6667, 0.4892], ["Ga", 0.8333, 0.1667, 0.4892], ["N", 0.1667, 0.6667, 0.4755], ["N", 0.3333, 1.0, 0.4755], ["N", 0.1667, 0.1667, 0.4755], ["N", 0.3333, 0.5, 0.4755], ["N", 0.5, 0.8333, 0.4755], ["N", 0.5, 0.3333, 0.4755], ["N", 0.6667, 0.6667, 0.4755], ["N", 0.8333, 1.0, 0.4755], ["N", 0.6667, 0.1667, 0.4755], ["N", 0.8333, 0.5, 0.4755], ["N", 0.0, 0.8333, 0.4755], ["N", 1.0, 0.3333, 0.4755], ["Ga", 0.1667, 0.6667, 0.4336], ["Ga", 0.3333, 1.0, 0.4336], ["Ga", 0.1667, 0.1667, 0.4336], ["Ga", 0.3333, 0.5, 0.4336], ["Ga", 0.5, 0.8333, 0.4336], ["Ga", 0.5, 0.3333, 0.4336], ["Ga", 0.6667, 0.6667, 0.4336], ["Ga", 0.8333, 1.0, 0.4336], ["Ga", 0.6667, 0.1667, 0.4336], ["Ga", 0.8333, 0.5, 0.4336], ["Ga", 0.0, 0.8333, 0.4336], ["Ga", 1.0, 0.3333, 0.4336], ["N", 0.0, 0.5, 0.4199], ["N", 0.1667, 0.8333, 0.4199], ["N", 0.0, 0.0, 0.4199], ["N", 0.1667, 0.3333, 0.4199], ["N", 0.3333, 0.6667, 0.4199], ["N", 0.3333, 0.1667, 0.4199], ["N", 0.5, 0.5, 0.4199], ["N", 0.6667, 0.8333, 0.4199], ["N", 0.5, 0.0, 0.4199], ["N", 0.6667, 0.3333, 0.4199], ["N", 0.8333, 0.6667, 0.4199], ["N", 0.8333, 0.1667, 0.4199], ["Ga", 0.0, 0.5, 0.3781], ["Ga", 0.1667, 0.8333, 0.3781], ["Ga", 0.0, 0.0, 0.3781], ["Ga", 0.1667, 0.3333, 0.3781], ["Ga", 0.3333, 0.6667, 0.3781], ["Ga", 0.3333, 0.1667, 0.3781], ["Ga", 0.5, 0.5, 0.3781], ["Ga", 0.6667, 0.8333, 0.3781], ["Ga", 0.5, 0.0, 0.3781], ["Ga", 0.6667, 0.3333, 0.3781], ["Ga", 0.8333, 0.6667, 0.3781], ["Ga", 0.8333, 0.1667, 0.3781], ["N", 0.1667, 0.6667, 0.3644], ["N", 0.3333, 1.0, 0.3644], ["N", 0.1667, 0.1667, 0.3644], ["N", 0.3333, 0.5, 0.3644], ["N", 0.5, 0.8333, 0.3644], ["N", 0.5, 0.3333, 0.3644], ["N", 0.6667, 0.6667, 0.3644], ["N", 0.8333, 1.0, 0.3644], ["N", 0.6667, 0.1667, 0.3644], ["N", 0.8333, 0.5, 0.3644], ["N", 0.0, 0.8333, 0.3644], ["N", 1.0, 0.3333, 0.3644], ["H", 0.3333, 1.0, 0.3425], ["H", 0.1667, 0.1667, 0.3425], ["H", 0.3333, 0.5, 0.3425], ["H", 0.5, 0.8333, 0.3425], ["H", 0.6667, 0.6667, 0.3425], ["H", 0.6667, 0.1667, 0.3425], ["H", 0.8333, 0.5, 0.3425], ["H", 0.0, 0.8333, 0.3425], ["H", 1.0, 0.3333, 0.3425], ["Ga", 0.0047, 0.5033, 0.9997], ["Ga", 0.1675, 0.8319, 0.0], ["Ga", 0.9995, 0.9995, 0.9996], ["Ga", 0.1684, 0.3349, 0.0014], ["Ga", 0.3373, 0.6684, 0.999], ["Ga", 0.3339, 0.165, 0.0019], ["Ga", 0.5052, 0.5006, 0.9999], ["Ga", 0.6696, 0.8343, 0.9988], ["Ga", 0.504, 0.0013, 0.9997], ["Ga", 0.6701, 0.3305, 0.0007], ["Ga", 0.8321, 0.6658, 0.9976], ["Ga", 0.8349, 0.1675, 0.0024], ["N", 0.172, 0.6685, 0.0139], ["N", 0.3359, 0.9984, 0.0136], ["N", 0.1656, 0.166, 0.0143], ["N", 0.3383, 0.501, 0.0135], ["N", 0.5035, 0.8345, 0.013], ["N", 0.5042, 0.3336, 0.0134], ["N", 0.6691, 0.667, 0.0133], ["N", 0.8341, 0.9997, 0.0138], ["N", 0.6687, 0.1671, 0.0151], ["N", 0.8351, 0.5011, 0.0126], ["N", 0.998, 0.8314, 0.013], ["N", 0.0018, 0.3358, 0.0141], ["Ga", 0.1679, 0.6672, 0.0554], ["Ga", 0.3338, 0.9992, 0.0554], ["Ga", 0.1658, 0.1662, 0.0558], ["Ga", 0.3344, 0.5007, 0.0553], ["Ga", 0.5006, 0.8334, 0.0549], ["Ga", 0.5009, 0.3339, 0.0555], ["Ga", 0.6675, 0.667, 0.0551], ["Ga", 0.8332, 0.9992, 0.0555], ["Ga", 0.6664, 0.1666, 0.0562], ["Ga", 0.8339, 0.5009, 0.0549], ["Ga", 0.9992, 0.8327, 0.055], ["Ga", 0.0004, 0.3342, 0.0558], ["N", 0.0, 0.5, 0.0693], ["N", 0.1667, 0.8333, 0.0693], ["N", 0.0, 0.0, 0.0693], ["N", 0.1667, 0.3333, 0.0693], ["N", 0.3333, 0.6667, 0.0693], ["N", 0.3333, 0.1667, 0.0693], ["N", 0.5, 0.5, 0.0693], ["N", 0.6667, 0.8333, 0.0693], ["N", 0.5, 0.0, 0.0693], ["N", 0.6667, 0.3333, 0.0693], ["N", 0.8333, 0.6667, 0.0693], ["N", 0.8333, 0.1667, 0.0693], ["Ga", 0.0, 0.5, 0.1111], ["Ga", 0.1667, 0.8333, 0.1111], ["Ga", 0.0, 0.0, 0.1111], ["Ga", 0.1667, 0.3333, 0.1111], ["Ga", 0.3333, 0.6667, 0.1111], ["Ga", 0.3333, 0.1667, 0.1111], ["Ga", 0.5, 0.5, 0.1111], ["Ga", 0.6667, 0.8333, 0.1111], ["Ga", 0.5, 0.0, 0.1111], ["Ga", 0.6667, 0.3333, 0.1111], ["Ga", 0.8333, 0.6667, 0.1111], ["Ga", 0.8333, 0.1667, 0.1111], ["N", 0.1667, 0.6667, 0.1248], ["N", 0.3333, 1.0, 0.1248], ["N", 0.1667, 0.1667, 0.1248], ["N", 0.3333, 0.5, 0.1248], ["N", 0.5, 0.8333, 0.1248], ["N", 0.5, 0.3333, 0.1248], ["N", 0.6667, 0.6667, 0.1248], ["N", 0.8333, 1.0, 0.1248], ["N", 0.6667, 0.1667, 0.1248], ["N", 0.8333, 0.5, 0.1248], ["N", 0.0, 0.8333, 0.1248], ["N", 1.0, 0.3333, 0.1248], ["Ga", 0.1667, 0.6667, 0.1667], ["Ga", 0.3333, 1.0, 0.1667], ["Ga", 0.1667, 0.1667, 0.1667], ["Ga", 0.3333, 0.5, 0.1667], ["Ga", 0.5, 0.8333, 0.1667], ["Ga", 0.5, 0.3333, 0.1667], ["Ga", 0.6667, 0.6667, 0.1667], ["Ga", 0.8333, 1.0, 0.1667], ["Ga", 0.6667, 0.1667, 0.1667], ["Ga", 0.8333, 0.5, 0.1667], ["Ga", 0.0, 0.8333, 0.1667], ["Ga", 1.0, 0.3333, 0.1667], ["N", 0.0, 0.5, 0.1804], ["N", 0.1667, 0.8333, 0.1804], ["N", 0.0, 0.0, 0.1804], ["N", 0.1667, 0.3333, 0.1804], ["N", 0.3333, 0.6667, 0.1804], ["N", 0.3333, 0.1667, 0.1804], ["N", 0.5, 0.5, 0.1804], ["N", 0.6667, 0.8333, 0.1804], ["N", 0.5, 0.0, 0.1804], ["N", 0.6667, 0.3333, 0.1804], ["N", 0.8333, 0.6667, 0.1804], ["N", 0.8333, 0.1667, 0.1804], ["Ga", 0.0, 0.5, 0.2223], ["Ga", 0.1667, 0.8333, 0.2223], ["Ga", 0.0, 0.0, 0.2223], ["Ga", 0.1667, 0.3333, 0.2223], ["Ga", 0.3333, 0.6667, 0.2223], ["Ga", 0.3333, 0.1667, 0.2223], ["Ga", 0.5, 0.5, 0.2223], ["Ga", 0.6667, 0.8333, 0.2223], ["Ga", 0.5, 0.0, 0.2223], ["Ga", 0.6667, 0.3333, 0.2223], ["Ga", 0.8333, 0.6667, 0.2223], ["Ga", 0.8333, 0.1667, 0.2223], ["N", 0.1667, 0.6667, 0.236], ["N", 0.3333, 1.0, 0.236], ["N", 0.1667, 0.1667, 0.236], ["N", 0.3333, 0.5, 0.236], ["N", 0.5, 0.8333, 0.236], ["N", 0.5, 0.3333, 0.236], ["N", 0.6667, 0.6667, 0.236], ["N", 0.8333, 1.0, 0.236], ["N", 0.6667, 0.1667, 0.236], ["N", 0.8333, 0.5, 0.236], ["N", 0.0, 0.8333, 0.236], ["N", 1.0, 0.3333, 0.236], ["H", 0.3333, 1.0, 0.2578], ["H", 0.1667, 0.1667, 0.2578], ["H", 0.3333, 0.5, 0.2578], ["H", 0.5, 0.8333, 0.2578], ["H", 0.6667, 0.6667, 0.2578], ["H", 0.6667, 0.1667, 0.2578], ["H", 0.8333, 0.5, 0.2578], ["H", 0.0, 0.8333, 0.2578], ["H", 1.0, 0.3333, 0.2578], ["Sc", 0.8071, 0.4892, 0.6642], ["O", 0.1766, 0.505, 0.686], ["O", 0.8941, 0.0329, 0.9051], ["O", 0.1979, 0.8962, 0.7544], ["Sc", 0.4737, 0.8303, 0.663], ["O", 0.5099, 0.3899, 0.7846], ["O", 0.5062, 0.1112, 0.6971], ["O", 0.8262, 0.1717, 0.9623], ["O", 0.3119, 0.825, 0.8526], ["O", 0.6626, 0.7228, 0.906], ["Si", 0.9046, 0.6899, 0.8296], ["Sc", 0.3255, 0.5022, 0.6597], ["O", 0.2422, 0.0751, 0.7981], ["O", 0.3352, 0.4908, 0.9174], ["Sc", 0.5114, 0.6611, 0.938], ["O", 0.4937, 0.1553, 0.8644], ["Sc", 0.3486, 0.9566, 0.7225], ["O", 0.1577, 0.3499, 0.6401], ["Sc", 0.1493, 0.6614, 0.6642], ["O", 0.544, 0.0309, 0.9613], ["O", 0.3413, 0.1631, 0.6399], ["O", 0.998, 0.2969, 0.7875], ["O", 0.0399, 0.1521, 0.8474], ["Sc", 0.7196, 0.8213, 0.8019], ["O", 0.4528, 0.0097, 0.8041], ["Sc", 0.6762, 0.4519, 0.9324], ["O", 0.1057, 0.9439, 0.8568], ["O", 0.4235, 0.8453, 0.7422], ["O", 0.4323, 0.6019, 0.8661], ["O", 0.6811, 0.3077, 0.9599], ["Sc", 0.7248, 0.5328, 0.7724], ["O", 0.4931, 0.1255, 0.7519], ["Sc", 0.9712, 0.4702, 0.8825], ["O", 0.215, 0.673, 0.7997], ["Sc", 0.7939, 0.1201, 0.8828], ["Sc", 0.5632, 0.9941, 0.7674], ["O", 0.3343, 0.5404, 0.7544], ["O", 0.0943, 0.9738, 0.6978], ["O", 0.2867, 0.0344, 0.9012], ["Sc", 0.6531, 0.6587, 0.6701], ["O", 0.7365, 0.1163, 0.7423], ["O", 0.9917, 0.6619, 0.6862], ["O", 0.2597, 0.4595, 0.8109], ["Sc", 0.0874, 0.0718, 0.8829], ["O", 0.6426, 0.9473, 0.8626], ["O", 0.8962, 0.6855, 0.7488], ["Sc", 0.335, 0.3278, 0.9402], ["O", 0.0262, 0.3506, 0.9114], ["O", 0.9293, 0.9657, 0.7898], ["O", 0.3261, 0.6718, 0.6391], ["Sc", 0.4967, 0.1615, 0.6568], ["O", 0.9806, 0.6552, 0.8563], ["Sc", 0.0065, 0.8362, 0.6638], ["O", 0.3503, 0.6603, 0.9597], ["O", 0.6512, 0.6706, 0.7744], ["Sc", 0.1757, 0.0023, 0.9397], ["O", 0.9902, 0.4913, 0.6413], ["Sc", 0.8421, 0.0063, 0.6534], ["Sc", 0.881, 0.1091, 0.7678], ["Sc", 0.0086, 0.8794, 0.7588], ["O", 0.8034, 0.7617, 0.8387], ["O", 0.1268, 0.6474, 0.9067], ["O", 0.8486, 0.3666, 0.6938], ["O", 0.8231, 0.67, 0.6416], ["Sc", 0.173, 0.5206, 0.9358], ["O", 0.8093, 0.5547, 0.8106], ["Sc", 0.2831, 0.4224, 0.8774], ["O", 0.7091, 0.9918, 0.7917], ["O", 0.8403, 0.5028, 0.9105], ["O", 0.7628, 0.4079, 0.747], ["O", 0.8197, 0.6496, 0.9569], ["Sc", 0.9923, 0.3291, 0.668], ["O", 0.5007, 0.526, 0.6407], ["Sc", 0.233, 0.8592, 0.795], ["O", 0.9859, 0.9752, 0.6371], ["Sc", 0.9975, 0.6677, 0.9363], ["O", 0.4989, 0.9945, 0.6391], ["O", 0.5215, 0.7172, 0.8184], ["O", 0.6638, 0.3291, 0.6394], ["Si", 0.4015, 0.188, 0.8866], ["O", 0.3193, 0.1662, 0.9632], ["Sc", 0.036, 0.3163, 0.8306], ["O", 0.9669, 0.1382, 0.6871], ["Sc", 0.9994, 0.1904, 0.9371], ["O", 0.9915, 0.0025, 0.9597], ["Sc", 0.1573, 0.4995, 0.7753], ["O", 0.3043, 0.2455, 0.8712], ["O", 0.0294, 0.5309, 0.9611], ["Sc", 0.4367, 0.1861, 0.7872], ["O", 0.4875, 0.3095, 0.9117], ["Sc", 0.6806, 0.2389, 0.7227], ["O", 0.1436, 0.8115, 0.6395], ["O", 0.1658, 0.3423, 0.9617], ["Sc", 0.6277, 0.7507, 0.8639], ["Sc", 0.4937, 0.9937, 0.8462], ["O", 0.8502, 0.1799, 0.6395], ["O", 0.8762, 0.2897, 0.8575], ["Sc", 0.8355, 0.8477, 0.9309], ["Sc", 0.3152, 0.6481, 0.7207], ["O", 0.0301, 0.8073, 0.8075], ["O", 0.6522, 0.8404, 0.6415], ["O", 0.8353, 0.8707, 0.6866], ["O", 0.5159, 0.4953, 0.959], ["O", 0.9532, 0.0159, 0.7375], ["Sc", 0.9363, 0.5544, 0.7251], ["O", 0.1495, 0.4806, 0.8588], ["O", 0.6765, 0.8155, 0.9597], ["O", 0.3138, 0.8033, 0.6906], ["O", 0.0142, 0.8484, 0.9132], ["O", 0.6849, 0.5235, 0.689], ["Sc", 0.1532, 0.8165, 0.8779], ["Sc", 0.0743, 0.0169, 0.8204], ["Si", 0.9691, 0.0075, 0.7034], ["O", 0.4723, 0.6668, 0.6874], ["O", 0.7, 0.1599, 0.9144], ["O", 0.1646, 0.179, 0.9197], ["Sc", 0.315, 0.6422, 0.8341], ["Sc", 0.4487, 0.5355, 0.7875], ["O", 0.1499, 0.8348, 0.9612], ["Si", 0.6822, 0.1622, 0.9482], ["O", 0.1155, 0.5734, 0.7394]]}, "definitions": "The barrier for holes is the channel's valence edge less the insulator's, and that for electrons is the insulator's conduction edge less the channel's. By our own rule, the glass's valence edge passes over one filled level for every 20 anions, which in oxides usually puts it 0.2 to 0.7 eV under the highest, and with nitrogen can put it further. Its conduction edge passes over up to as many empty levels that are spread over fewer than ten atoms.", "notes_on_the_results": {"known_limit": "Against 12 measured cases on GaN and SiC, ten of this method's conduction edges were within about 0.8 eV, as often high as low. MgO's was about 3 eV too low, and that of an oxide of Al and Ti 1.5 eV too high. So a change in the barrier for electrons between insulators was no better than predicting none. "}, "run_times": ["r²SCAN and HSE06 on the channel's crystal (4 atoms): 11 s on 16 vCPUs (Intel Xeon).", "melt, quench and vibrations of the glass with PET-MAD, 6 runs (107 atoms): 1,843 to 2,151 s each on 4 vCPUs (AMD EPYC).", "r²SCAN relaxation of the glass in the DFT code, 6 runs (107 atoms): 164 to 900 s each on 16 vCPUs (AMD EPYC, Intel Xeon).", "levels of the glass in the DFT code, once with HSE06 and twice with dielectric-dependent PBE0, 6 runs (107 atoms): 231 to 603 s each on 16 vCPUs (AMD EPYC, Intel Xeon).", "melt and quench of the insulator on the channel with PET-MAD, 10 runs (289 atoms): 643 to 1,403 s each on 16 vCPUs (AMD EPYC, Intel Xeon).", "r²SCAN relaxation of the stack in the DFT code, 10 runs (379 atoms): 439 to 1,582 s each on 16 vCPUs (AMD EPYC, Intel Xeon)."]}